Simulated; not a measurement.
{"step": "CH3OH* → CH2OH* + H*", "covered_by": "chd*, 3 in the cell, or 1.9 a nm²", "abbreviations": {"chd": "1,3-cyclohexadiene, C6H8"}, "face": "Ru(0001)", "about": "Part of a network of reactions for the thermal atomic layer deposition of Ru on itself. The slab was cut from the crystal at rev-vdW-DF2's lattice (a = 2.711, c = 4.276 Å), and is 6.4 Å thick, with its lowest 50% of atoms held. In rev-vdW-DF2's tests of this slab with Cl, CO and an adatom, a finer k-mesh than the energies' moved an energy of adsorption by up to 0.01 eV (0.5%), a wider cell (where the site was the same) by 0.01 eV (0.6%), and more held layers by 0.07 eV (3.3%), where the percentages are of those energies' mean size.", "method": "Plane-wave PAW DFT in our DFT code. rev-vdW-DF2 made the structures and vibrations, from starts that learned potentials proposed, and r²SCAN+rVV10, optB88-vdW and RPBE are single points on those structures. optB88-vdW is close kin to rev-vdW-DF2, so their agreement shows little. RPBE has no dispersion, so it binds large fragments too weakly, to the slab and to each other. A star marks what is adsorbed. Energies are electronic, with no zero-point energy unless they say so. PET-MAD ran with D3 dispersion. The slab is Ru100, with its lowest 50 atoms held, in a cell of 1.59 nm² by 22.5 Å, with a dipole correction. Its k-mesh is 2×2 shifted for structures and 3×3 shifted for energies, which are extrapolated from a Gaussian smearing of 0.2 eV. Each energy had a search for lower electronic states. rev-vdW-DF2's also tested for a magnet, and the other methods have spin only where it found one. In a bond or a structure the slab's atoms are marked (s) and the layer's (l), and z is from the slab's highest atom under the layer alone. Atoms count as bonded within 1.22 times the sum of their covalent radii plus 0.1 Å, and hollows of different stacking aren't told apart. Wavenumbers are with the slab held still, so by the reduced mass the stretch of a bond to one of its atoms is too low, by up to about half where that atom is much the lighter. The layer is held still too, so the stretch of a heavy atom's bond to one of its light atoms can be several times too low. The layer's copies are spectators, and whatever the equation names is added to them. Every structure has that same count, which stay whole on the slab but are arranged anew, and its energy is taken against the layer alone, as its own search arranged it, which needn't be the lowest way. What is added can squeeze the spectators into the rest of a small cell, which can cost more than on a wide face at this coverage. Only a metal atom that is added, bare or in a complex, may bond to spectators, and not if one of its ligands is their like. Any other bond to one counts as another species, and so as another step. Whether such a layer would form, or last at a process's temperature, isn't tested here. Each reactant and product is at its lowest found, in a cell of its own with the whole layer.", "the_layer_alone_in_rev-vdW-DF2": {"copies_by_their_bonds": {"C to 1 Ru (×3); C to 2 Ru; H to 1 Ru": 3}}, "search": "The learned potential PET-MAD began 18 scans and 40 guesses with the bonds half made, tried tops in 112 further arrangements of the spectators, and refined the lowest. DFT tried 3 of its lowest paths, and a lower one may exist. Moves between sites, of the spectators too, are taken to be faster than the step.", "known_errors": ["Against 15 barriers of small molecules on Ru, Rh, Ir and NiAl, derived from measurements (three are those of functionals that match molecular beams, one of them RPBE), the mean absolute error was 0.41 eV (46% of the mean size) in rev-vdW-DF2, 0.50 (55%) in r²SCAN+rVV10, 0.35 (39%) in optB88-vdW and 0.16 (18%) in RPBE. On average rev-vdW-DF2 put the 7 from the gas 0.56 eV (77%) too low, the 5 splittings on the surface 0.29 eV (31%) too low and the 3 recombinations 0.28 eV (22%) too high. In rev-vdW-DF2, 29 differences between them of over 0.2 eV (0.87 on average) were 58% off, and 86% had the right sign. So rev-vdW-DF2 missed our pass mark (0.2 eV and 25%, with differences under 50% off and 85% right in sign). RPBE met it. Trends between faces are barely tested. No measured case had a halogen, a precursor or a large ligand, or was on Mo or a silicide.", "That check is of clean faces. Among spectators only two values were checked, water's binding among O on Ru and CO's barrier to burning among O on Rh (with 0.44 of a layer, against the measured 0.5), and the mean absolute error was 0.18 eV (20% of the mean size) in rev-vdW-DF2, 0.33 (37%) in r²SCAN+rVV10, 0.18 (21%) in optB88-vdW and 0.27 (30%) in RPBE. These are too few for a pass.", "A lower arrangement may exist. A fragment that is no step's reactant has seldom had such a start.", "Of 161 random states and tops on covered faces, a search twice as long from another seed found one lower by over 0.1 eV for 29 (18%), by 1.12 eV at most, and only a higher one for 25. It found one for 1 of the 2 that had none.", "In 14 random cases with no spin in the narrower cells, VASP's r²SCAN+rVV10 gave the saddles' heights over their two ends within 0.008 eV of this program's on average (1.0% of their mean size), and 0.04 eV at worst."], "outcome": "The top is a saddle that was converged on DFT's forces, with a negative curvature along its mode. DFT relaxations from its two sides gave the structures before and after it. Those could stop at 0.05 eV/Å, so either may be a shelf and no true minimum.", "top_above_the_reactants_eV": {"covered": {"rev-vdW-DF2": 0.82, "r²SCAN+rVV10": 0.87, "optB88-vdW": 0.9, "RPBE": 1.01, "range": "0.19 eV, 21% of their mean size (0.08 eV without RPBE)"}, "clean": {"rev-vdW-DF2": 0.66, "r²SCAN+rVV10": 0.64, "optB88-vdW": 0.77, "RPBE": 0.88}}, "top_above_the_free_molecule_eV": {"covered": {"rev-vdW-DF2": 0.15, "r²SCAN+rVV10": 0.17, "optB88-vdW": 0.15, "RPBE": 1.12, "range": "0.97 eV, 244% of their mean size (0.02 eV without RPBE)", "signs": "agree"}, "clean": {"rev-vdW-DF2": -0.1, "r²SCAN+rVV10": -0.27, "optB88-vdW": -0.01, "RPBE": 0.76}}, "top_above_the_products_eV": {"covered": {"rev-vdW-DF2": 0.96, "r²SCAN+rVV10": 1.21, "optB88-vdW": 0.83, "RPBE": 0.97, "range": "0.38 eV, 38% of their mean size (0.38 eV without RPBE)"}, "clean": {"rev-vdW-DF2": 0.91, "r²SCAN+rVV10": 0.99, "optB88-vdW": 0.87, "RPBE": 0.81}}, "reaction_energy_eV": {"covered": {"rev-vdW-DF2": -0.14, "r²SCAN+rVV10": -0.34, "optB88-vdW": 0.07, "RPBE": 0.04, "range": "0.41 eV, 278% of their mean size (0.41 eV without RPBE)", "signs": "differ"}, "clean": {"rev-vdW-DF2": -0.25, "r²SCAN+rVV10": -0.35, "optB88-vdW": -0.1, "RPBE": 0.07}}, "rise_of_the_top_from_the_clean_face_eV": {"rev-vdW-DF2": 0.26, "r²SCAN+rVV10": 0.44, "optB88-vdW": 0.17, "RPBE": 0.36, "range": "0.27 eV, 88% of their mean size (0.27 eV without RPBE)", "signs": "agree"}, "rates": {"about": "By transition-state theory, at kT/h over the highest in free energy of the top and the two sides, with no tunnelling, diffusion or count of equivalent paths. Where two fragments meet, a constant is per site, and is to be multiplied by both coverages. The adsorbate's atoms vibrate harmonically on a rigid slab, with imaginary modes and those under 50 cm⁻¹ raised to that, which understates the entropy of what is loosely bound. They leave out the layer's own vibrations and the entropy of its arrangements.", "°C": [200, 300, 400], "forward": {"rev-vdW-DF2_zero_point_change_to_the_top_eV": -0.16, "rev-vdW-DF2_prefactor_over_the_top_at_300_°C_per_s": "6.6e+11", "log10_rate_constant_per_s": {"rev-vdW-DF2": [4.7, 6.0, 6.9], "r²SCAN+rVV10": [4.2, 5.6, 6.5], "optB88-vdW": [3.9, 5.3, 6.3], "RPBE": [2.8, 4.4, 5.5], "range": [1.9, 1.6, 1.4], "range_without_RPBE": [0.8, 0.7, 0.6]}}, "backward": {"rev-vdW-DF2_zero_point_change_to_the_top_eV": 0.02, "rev-vdW-DF2_prefactor_over_the_top_at_300_°C_per_s": "1.9e+13", "log10_rate_constant_per_s": {"rev-vdW-DF2": [2.8, 4.7, 6.0], "r²SCAN+rVV10": [0.2, 2.5, 4.2], "optB88-vdW": [4.2, 5.8, 7.0], "RPBE": [2.7, 4.6, 6.0], "range": [4.0, 3.3, 2.8], "range_without_RPBE": [4.0, 3.3, 2.8]}}, "from_the_gas": {"about": "Of an ideal gas that is trapped at every collision, and then either leaves or takes this step, on 15 sites a nm². It assumes a free way to where the path begins, which may be a ready hole in the layer, so the real chance may be orders of magnitude lower.", "collisions_per_site_and_s_at_10_Pa": [14000.0, 13000.0, 12000.0], "log10_chance_per_collision_if_the_way_in_is_free": {"rev-vdW-DF2": [-4.8, -4.6, -4.4], "r²SCAN+rVV10": [-4.9, -4.7, -4.5], "optB88-vdW": [-4.8, -4.6, -4.4], "RPBE": [-15.1, -13.1, -11.7], "range": [10.3, 8.5, 7.3], "range_without_RPBE": [0.1, 0.1, 0.1]}}}, "in_rev-vdW-DF2": {"apart": {"CH3OH*": "O to 1 Ru", "CH2OH*": "C to 2 Ru; H to 1 Ru; O to 1 Ru", "H*": "H to 3 Ru"}, "along_the_path": {"before": {"eV_against_the_top_on_the_structures_mesh": -0.72, "parting_C1–H2_Å": 1.1, "bonded": "O to 1 Ru"}, "top": {"eV_against_the_top_on_the_structures_mesh": 0.0, "parting_C1–H2_Å": 1.47, "bonded": "C to 1 Ru; H to 1 Ru; O to 1 Ru"}, "after": {"eV_against_the_top_on_the_structures_mesh": -0.86, "parting_C1–H2_Å": 2.71, "bonded": "C to 2 Ru; H to 3 Ru; O to 1 Ru"}}, "at_the_top": {"bonds_to_the_slab_Å": {"C1–Ru(s)": [2.32], "H2–Ru(s)": [1.71], "O5–Ru(s)": [2.33]}, "own_bonds_Å": {"C1–H3": 1.09, "C1–H4": 1.1, "C1–O5": 1.44, "O5–H6": 0.99}, "bader_charge_e": -0.18, "bader_charges_e": {"C1": 0.28, "H2": -0.03, "H3": 0.06, "H4": 0.03, "O5": -1.04, "H6": 0.53}, "work_function_eV": {"the_layer_alone": 3.68, "with_it": 3.8}, "wavenumbers_cm-1": "984i 122 151 167 239 384 504 567 732 905 1049 1158 1298 1388 1743 2935 3040 3274", "to_the_nearest_spectators_Å": ["H3–H(l) 2.05", "O5–H(l) 2.82", "H2–H(l) 3.30"], "structure_Å": "C1 0.00 0.00 2.15; H2 -1.18 0.01 1.28; H3 0.85 0.67 2.29; H4 -0.69 0.12 3.00; O5 0.53 -1.34 2.13; H6 -0.24 -1.97 2.07; Ru(s) -0.32 0.65 -0.05; Ru(s) 1.01 -1.67 -0.12; H(l) 0.88 2.71 2.53; H(l) 2.07 -3.67 2.50; H(l) -4.24 0.83 2.22"}}, "notes": ["Some of the clean face's values are from a cell of another width.", "In RPBE the reactant lies above the free molecule at this structure, so barriers and rates from that state mean little there."], "doubts": ["The barrier to getting through the layer from the gas has no estimate here, and may be what limits this step."], "run_times": ["a search for a fragment's layers with the learned potential PET-MAD (226 atoms): 4,389 s on 16 vCPUs (AMD EPYC).", "anneals by molecular dynamics, and relaxations with a learned potential, and not DFT (142 atoms): 111 s on one shared H100.", "relaxations with a learned potential, and not DFT (142 atoms): 1 s on one shared H100.", "rev-vdW-DF2 relaxation of a slab in our DFT code, 4 runs (142 atoms): 220 to 379 s each on 16 vCPUs (AMD EPYC).", "rev-vdW-DF2 single point on a slab in our DFT code, with a search for lower electronic states, 4 runs (142 to 148 atoms): 122 to 1,724 s each on 16 vCPUs (AMD EPYC, Intel Xeon).", "a search for a fragment's poses with the learned potential PET-MAD (106 atoms): 218 s on 16 vCPUs (AMD EPYC).", "a search for a step's saddles with the learned potential PET-MAD, 2 runs (106 to 148 atoms): 1,890 to 2,114 s each on 16 vCPUs (AMD EPYC, Intel Xeon).", "a search for a fragment's poses among spectators with the learned potential PET-MAD (148 atoms): 598 s on 16 vCPUs (AMD EPYC).", "rev-vdW-DF2 search for a saddle and its ends in our DFT code, with the learned potential PET-MAD choosing the steps (148 atoms): 1,363 s on 16 vCPUs (AMD EPYC).", "r²SCAN+rVV10 single point on a slab in our DFT code, with a search for lower electronic states, 2 runs (142 to 148 atoms): 384 to 1,111 s each on 16 vCPUs (AMD EPYC, Intel Xeon).", "optB88-vdW single point on a slab in our DFT code, with a search for lower electronic states, 2 runs (142 to 148 atoms): 143 to 153 s each on 16 vCPUs (AMD EPYC, Intel Xeon).", "RPBE single point on a slab in our DFT code, with a search for lower electronic states, 2 runs (142 to 148 atoms): 94 to 170 s each on 16 vCPUs (AMD EPYC, Intel Xeon).", "rev-vdW-DF2 force constants of an adsorbate by finite differences in our DFT code (148 atoms): 2,558 s on 16 vCPUs (Intel Xeon)."]}